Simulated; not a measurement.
{"material": "amorphous Y₈₁Ti₁₉ oxide", "family": "amorphous high-κ oxides", "design": {"base": "Y", "second": "Ti", "second_percent": 19, "third": null, "third_percent": 0, "fourth": null, "fourth_percent": 0, "nitrogen": 0}, "nominal_atomic_percent": {"O": 61.46, "Ti": 7.32, "Y": 31.21}, "method": "One cell of this glass, which learned potentials quenched from the melt and DFT then relaxed. One cell's values scatter about the glass's. Springs kept the hot anions from pairing. So fast a quench leaves more disorder than a real glass has, and the composition may really crystallise or unmix. VASP then calculated the cells in r²SCAN+rVV10 at one k-point, without spin. A cell counts as relaxed if no force is over 0.15 eV/Å. A learned potential proposes how the ions follow a strain or a field, and directions in which it slides are pinned. That can leave one cell's modulus a fifth too high. The moduli are Voigt's averages, an upper bound. Neighbours are counted within 1.32 times the cation's usual distance to its three nearest anions, and their means are over the cations. The mean bond length averages each kind of bond's median. The formation energy is from the elements' crystals and molecules, whose runs had their own cutoff and k-meshes, with no correction. The electrons' responses are plain r²SCAN's. The spectrum is of independent electrons on a finer mesh, with the empty bands raised by HSE06's shift. Tauc's line is fitted where α is 30,000 to 200,000 per cm, and no gap is given where it ends well below the cells' lowest transitions. The index is at 633 nm, from ε∞ in a finite field, with that spectrum's dispersion.", "check_against_measurements": {"summary": "Against measurements on dense films and bulk glasses of oxides and oxynitrides, this method's mean error, and its root-mean-square error in a change, were: density 1% low and 5% (45 cases); Young's modulus 18% low and 21% (29 cases); index 1% high and 3% (34 cases); dielectric constant κ 3% low and 37% (76 cases); Tauc gap 13% low and 23% (31 cases, and 1 with no value). Over amorphous materials of all sorts, they were 1% high and 2% for 50 bond lengths, and 1% high and 13% for 53 coordination numbers. No formation energy or thermal conductivity was compared.", "properties": {"density": {"bar": "met", "least_change_taken_as_resolved": "12%"}, "Young's modulus": {"bar": "missed, with an error in a change of 21% (23% among films), against a bar of 11% and 64% for predicting no change", "least_change_taken_as_resolved": "26%"}, "refractive index": {"bar": "missed, with an error in a change of 4.1% among films, against a bar of 3.5% and 19% for predicting no change", "least_change_taken_as_resolved": "7%"}, "dielectric constant κ": {"bar": "missed, with an error in a change of 37% (45% among films), against a bar of 15% and 90% for predicting no change", "least_change_taken_as_resolved": "57%"}, "Tauc gap": {"bar": "missed, with an error in a change of 23%, against a bar of 9% and 39% for predicting no change", "least_change_taken_as_resolved": "26%"}, "mean bond length": {"bar": "missed, with an error in a change of 2.7% among films, against a bar of 2% and 22% for predicting no change", "least_change_taken_as_resolved": "4%"}, "mean coordination number": {"bar": "missed, with an error in a change of 13% (15% among films), against a bar of 10% and 69% for predicting no change", "least_change_taken_as_resolved": "17%"}}}, "atoms_in_the_cell": {"O": 62, "Ti": 7, "Y": 32}, "density_g_per_cm3": 4.836, "youngs_modulus_gpa": 97.519, "mean_coordination": 5.923, "mean_bond_length_angstrom": 2.222, "formation_energy_ev_per_atom": -3.73, "static_dielectric_constant": 18.015, "refractive_index": 2.021, "tauc_gap_ev": 4.795, "bulk_modulus_gpa": 93.098, "shear_modulus_gpa": 36.788, "electronic_dielectric_constant": 3.951, "hse06_gap_between_levels_at_gamma_ev": 4.747, "failures": [], "structure_from_the_learned_potential": {"cubic_cell_side_angstrom": 11.295, "positions_angstrom": {"O": [[9.228, 2.356, 5.006], [2.391, 7.044, 7.563], [6.053, 0.506, 2.312], [3.813, 3.176, 5.165], [0.888, 1.409, 0.571], [0.769, 10.037, 1.278], [0.464, 1.611, 6.072], [8.892, 5.851, 9.272], [3.146, 10.506, 10.274], [10.693, 7.209, 6.87], [9.87, 3.27, 10.479], [4.874, 10.692, 4.7], [7.411, 7.733, 6.842], [3.745, 4.523, 10.422], [6.115, 10.887, 10.69], [2.585, 0.817, 4.527], [7.879, 4.6, 6.046], [6.182, 8.249, 4.344], [10.294, 3.752, 7.872], [6.445, 2.047, 5.266], [1.636, 3.64, 7.966], [1.091, 9.536, 5.535], [4.555, 1.92, 10.643], [4.515, 9.099, 8.273], [10.388, 0.474, 2.833], [6.485, 10.946, 7.73], [9.664, 9.947, 7.831], [7.627, 10.221, 5.356], [5.086, 6.14, 2.236], [8.263, 1.526, 8.447], [7.952, 8.54, 9.723], [0.375, 5.127, 4.718], [8.723, 0.531, 0.317], [4.533, 2.457, 8.058], [5.682, 9.086, 1.764], [5.565, 3.454, 2.784], [0.525, 1.147, 8.923], [9.261, 7.235, 4.458], [3.596, 8.598, 5.563], [0.314, 6.647, 10.046], [10.686, 4.375, 1.851], [8.444, 6.418, 0.872], [6.145, 4.589, 8.455], [10.253, 9.828, 10.517], [1.028, 3.931, 10.465], [6.65, 3.498, 10.722], [3.283, 8.277, 1.206], [2.315, 4.225, 2.161], [8.098, 2.943, 1.77], [6.04, 6.585, 10.85], [10.813, 7.126, 1.955], [7.932, 5.448, 3.178], [2.62, 9.787, 3.288], [5.169, 5.549, 5.32], [1.118, 9.364, 8.686], [3.38, 1.106, 1.796], [10.037, 11.092, 5.497], [8.483, 8.781, 2.218], [2.48, 6.782, 3.674], [0.476, 2.478, 3.409], [2.872, 11.218, 7.005], [3.025, 7.34, 9.973]], "Ti": [[2.841, 8.513, 8.651], [5.045, 3.437, 9.649], [10.615, 1.317, 4.669], [0.223, 2.965, 9.025], [2.912, 10.334, 5.218], [0.675, 4.24, 3.113], [9.159, 6.981, 2.612]], "Y": [[0.338, 10.927, 7.152], [4.071, 6.5, 0.332], [9.894, 10.234, 1.315], [7.152, 8.244, 0.391], [6.802, 4.899, 1.294], [9.286, 8.912, 5.931], [6.849, 10.087, 3.363], [5.6, 3.743, 6.46], [4.68, 0.101, 8.896], [7.021, 6.739, 8.784], [7.092, 6.449, 5.017], [0.996, 10.848, 10.456], [10.332, 8.104, 9.032], [6.74, 1.52, 0.572], [7.922, 0.814, 6.4], [1.55, 7.389, 5.646], [1.973, 5.524, 9.15], [8.24, 10.791, 9.465], [5.745, 9.308, 6.371], [2.631, 2.772, 0.437], [1.488, 0.413, 2.611], [4.299, 10.502, 0.85], [4.636, 1.468, 3.769], [1.441, 8.2, 2.176], [2.528, 2.111, 6.535], [10.129, 2.258, 1.176], [7.641, 3.315, 3.871], [3.975, 4.83, 3.649], [10.314, 5.411, 11.157], [8.334, 3.614, 8.968], [4.285, 8.12, 3.377], [10.061, 5.178, 6.239]]}}, "structure_relaxed_by_dft": {"cubic_cell_side_angstrom": 11.273, "positions_angstrom": {"O": [[9.208, 2.349, 4.99], [2.401, 7.033, 7.555], [6.04, 0.527, 2.299], [3.8, 3.18, 5.159], [0.876, 1.399, 0.564], [0.78, 10.021, 1.273], [0.468, 1.6, 6.055], [8.86, 5.847, 9.247], [3.143, 10.461, 10.241], [10.693, 7.2, 6.861], [9.833, 3.257, 10.457], [4.868, 10.67, 4.674], [7.411, 7.72, 6.827], [3.727, 4.495, 10.398], [6.118, 10.836, 10.676], [2.585, 0.82, 4.532], [7.853, 4.577, 6.035], [6.187, 8.24, 4.337], [10.27, 3.758, 7.851], [6.429, 2.032, 5.255], [1.635, 3.631, 7.95], [1.097, 9.527, 5.508], [4.544, 1.888, 10.622], [4.539, 9.051, 8.267], [10.373, 0.458, 2.83], [6.484, 10.924, 7.716], [9.64, 9.933, 7.808], [7.619, 10.205, 5.35], [5.078, 6.137, 2.244], [8.236, 1.531, 8.441], [7.934, 8.518, 9.704], [0.384, 5.097, 4.708], [8.717, 0.514, 0.335], [4.522, 2.439, 8.039], [5.659, 9.09, 1.779], [5.55, 3.465, 2.79], [0.529, 1.146, 8.902], [9.266, 7.189, 4.457], [3.601, 8.584, 5.558], [0.305, 6.636, 10.029], [10.662, 4.374, 1.848], [8.426, 6.415, 0.869], [6.121, 4.581, 8.445], [10.233, 9.805, 10.494], [1.004, 3.937, 10.445], [6.626, 3.492, 10.701], [3.278, 8.254, 1.192], [2.313, 4.228, 2.142], [8.079, 2.942, 1.758], [6.011, 6.587, 10.844], [10.785, 7.16, 1.935], [7.907, 5.437, 3.169], [2.633, 9.778, 3.272], [5.161, 5.543, 5.321], [1.112, 9.339, 8.662], [3.368, 1.118, 1.793], [10.021, 11.071, 5.486], [8.447, 8.766, 2.23], [2.478, 6.772, 3.669], [0.49, 2.464, 3.389], [2.892, 11.187, 7.006], [3.026, 7.316, 9.957]], "Ti": [[2.85, 8.507, 8.652], [5.028, 3.416, 9.628], [10.6, 1.314, 4.652], [0.209, 2.963, 9.007], [2.924, 10.321, 5.207], [0.679, 4.23, 3.099], [9.137, 6.972, 2.6]], "Y": [[0.344, 10.898, 7.137], [4.038, 6.455, 0.348], [9.886, 10.184, 1.319], [7.109, 8.255, 0.392], [6.782, 4.893, 1.292], [9.275, 8.892, 5.907], [6.835, 10.096, 3.366], [5.591, 3.736, 6.449], [4.673, 0.095, 8.867], [6.973, 6.738, 8.769], [7.08, 6.439, 5.007], [0.992, 10.812, 10.431], [10.286, 8.076, 9.011], [6.742, 1.516, 0.556], [7.928, 0.813, 6.392], [1.555, 7.384, 5.647], [1.961, 5.518, 9.126], [8.225, 10.766, 9.446], [5.742, 9.289, 6.36], [2.612, 2.764, 0.424], [1.487, 0.413, 2.616], [4.292, 10.503, 0.844], [4.629, 1.48, 3.76], [1.448, 8.187, 2.18], [2.527, 2.107, 6.54], [10.103, 2.239, 1.175], [7.623, 3.307, 3.863], [3.953, 4.832, 3.654], [10.277, 5.389, 11.125], [8.303, 3.621, 8.941], [4.288, 8.112, 3.367], [10.04, 5.182, 6.218]]}}, "run_times": ["melt and quench on the learned potential PET-MAD-S 1.6 (with VASP's single points, to correct its pressure), 6 runs (101 to 104 atoms): 14,227 to 20,185 s each on 4 vCPUs (AMD EPYC).", "r²SCAN+rVV10 relaxation in VASP, 6 runs (101 to 104 atoms): 494 to 4,185 s each on 16 vCPUs (AMD EPYC).", "r²SCAN response to a field in VASP, 4 runs (101 to 104 atoms): 2,482 to 4,193 s each on 16 vCPUs (AMD EPYC).", "r²SCAN+rVV10 force constants in VASP, 4 runs (101 to 104 atoms): 938 to 2,066 s each on 16 vCPUs (AMD EPYC).", "r²SCAN+rVV10 elastic constants in VASP, 6 runs (101 to 104 atoms): 963 to 2,572 s each on 16 vCPUs (AMD EPYC, Intel Xeon).", "HSE06 levels in VASP, 4 runs (101 to 104 atoms): 400 to 626 s each on 16 vCPUs (AMD EPYC).", "r²SCAN optical spectrum in VASP, 4 runs (101 to 104 atoms): 974 to 1,902 s each on 16 vCPUs (AMD EPYC)."]}